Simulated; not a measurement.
{"formula": "Sc5AuAl4", "space_group": "P4/mmm", "property": "orbital make-up of the electronic states", "method": {"name": "r²SCAN, with Löwdin's projections of the states", "program": "our DFT code", "known_error": "In our tests on 61 crystals, our DFT code and VASP agreed within 0.05 eV on a centre and 1 point on a share nine times in ten, but another choice of orbitals often changes a share by 10 to 60% of itself, and typically moves a centre by 0.1 eV, or by 0.3 for an early metal's d and 0.7 for a metal's p."}, "notes": ["Our DFT code projects the states on free atoms' orbitals, made orthogonal by Löwdin's method, and our own script averages over energy, so counts and shares are approximate.", "A shell's centre is the mean energy of the middle 80% of its filled states, over all its element's atoms, and its marks are the means around their 10% and 90% points. Its count includes its share of the bonds, so a formally empty shell has one too.", "Energies are from the Fermi level, and states are counted down to −12 eV, or −17 for Sc 3d and Al 3p. A shell may have gaps between its marks, so its centre is a mean and needn't be a level. Weight in a distant band can pull a mark far out, and the centre too.", "Densities of states are of both spins, and are converged to about 5%, except beside narrow peaks and in dips. Those at the Fermi level are averaged over about 0.1 eV, so beside a steep edge they take in its tail.", "The rest of the states lies in shells that aren't named, such as most elements' outer s, or in no orbital, as between the atoms. Most metals' empty p shells aren't projected on, so their neighbours' counts and shares take in part of that weight.", "The d shell of Sc is wide enough to take in part of the neighbours' states, so its weight in the filled states and at the Fermi level can be too high.", "These states are calculated without spin–orbit coupling, which would split Au 5d."], "structure": {"cell": {"a": 3.396, "c": 16.721}, "sites": [["Sc", "1a", 0, 0, 0], ["Sc", "2g", 0, 0, 0.1991], ["Sc", "2g", 0, 0, 0.4014], ["Au", "1d", 0.5, 0.5, 0.5], ["Al", "2h", 0.5, 0.5, 0.0994], ["Al", "2h", 0.5, 0.5, 0.2983]], "relaxed_in": "r²SCAN", "starting_structure": "a calculated one from the Alexandria database"}, "values": {"filled_shells": {"Sc 3d": {"electrons_per_atom": 2.0, "centre_eV": -2.06, "lower_mark_eV": -5.3, "upper_mark_eV": -0.4}, "Au 5d": {"electrons_per_atom": 9.6, "centre_eV": -5.35, "lower_mark_eV": -6.1, "upper_mark_eV": -4.3}, "Al 3p": {"electrons_per_atom": 2.4, "centre_eV": -2.77, "lower_mark_eV": -5.9, "upper_mark_eV": -1.0}}, "states_at_the_fermi_level_per_eV_per_atom": 0.5, "mean_states_per_eV_per_atom_in_ranges_from_the_fermi_level": {"−1.5 to 0 eV": 0.48, "−0.3 to 0 eV": 0.41, "0 to 0.3 eV": 0.75, "0 to 1.5 eV": 1.17}, "shares_at_the_fermi_level_percent": {"Sc 3d": 69, "Al 3p": 13, "Au 5d": 3, "the rest": 15}, "states_at_the_fermi_level_per_eV_per_atom_of_its_element": {"Sc 3d": 0.68, "Au 5d": 0.17, "Al 3p": 0.16}}, "ground_state": {"method": "r²SCAN", "program": "our DFT code", "energy_above_hull_meV_per_atom": 26, "magnetic_order": "none"}, "notes_on_the_results": {"notes": ["Within 1.5 eV of the Fermi level the density of states, per eV and atom and averaged over about 0.1 eV, is highest (1.57) at +1.05 eV. Within 1.5 eV of the Fermi level it is lowest (0.38) at −0.35 eV."]}, "run_times": {"this_property": ["Our DFT code, r²SCAN single point with density of states (10 atoms, 363 k-points, 1,444-point k-mesh for the density of states): 11 s on 16 vCPUs (AMD EPYC)."]}}